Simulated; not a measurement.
{"step": "tmeda* + O* → CH3N(CH3)CH2CHN(CH3)CH3* + OH*", "abbreviations": {"tmeda": "tetramethylethylenediamine, C6H16N2"}, "face": "Co(0001)", "about": "Part of a network of reactions for the thermal atomic layer deposition of Co on itself. The slab was cut from the crystal at rev-vdW-DF2's lattice (a = 2.478, c = 4.003 Å), and is 6.0 Å thick, with its lowest 50% of atoms held. It's a magnet in rev-vdW-DF2, with up to 1.7 μB on an atom, and the learned potentials that proposed its structures take no spin. In rev-vdW-DF2's tests of this slab with Cl, CO and an adatom, a finer k-mesh than the energies' moved an energy of adsorption by up to 0.02 eV (1.2%), a wider cell (where the site was the same) by 0.01 eV (0.7%), and more held layers by 0.02 eV (0.9%), where the percentages are of those energies' mean size. r²SCAN+rVV10 makes the clean slab a stronger magnet than rev-vdW-DF2 does (1.80 μB an atom against 1.67), and can stand apart on it: counted from CH₄ and H₂, it puts a C atom 0.67 eV higher, against at most 0.13 on the pure metals without spin.", "method": "Plane-wave PAW DFT in our DFT code. rev-vdW-DF2 made the structures and vibrations, from starts that learned potentials proposed, and r²SCAN+rVV10, optB88-vdW and RPBE are single points on those structures. optB88-vdW is close kin to rev-vdW-DF2, so their agreement shows little, and RPBE has no dispersion, so it binds large fragments too weakly. A star marks what is adsorbed. Each fragment is alone in its cell on a clean face, where a film that grows is crowded and rough. Energies are electronic, with no zero-point energy unless they say so. The slab is Co64, with its lowest 32 atoms held, in a cell of 0.85 nm² by 25 Å, with a dipole correction. Its k-mesh is 2×2 shifted for structures and 3×3 shifted for energies, which are extrapolated from a Gaussian smearing of 0.2 eV. Each energy had a search for lower electronic states. rev-vdW-DF2's also tested for a magnet, and the other methods have spin only where it found one. Wavenumbers are with the slab held still, so by the reduced mass the stretch of a bond to one of its atoms is too low, by up to about half where that atom is much the lighter. Reactants and products are each at their lowest found, and apart, from runs that aren't among those timed here. Atoms count as bonded within 1.22 times the sum of their covalent radii plus 0.1 Å, and hollows of different stacking aren't told apart.", "search": "The learned potential PET-MAD began 18 scans and 40 guesses with the bonds half made, and refined the lowest, which it also tried at 24 other places. Another learned potential climbed from 32 copies of the lowest tops. DFT tried 2 of the lowest paths, and a lower one may exist. Moves between sites and conformers are taken to be faster than the step. One calculator jumped between all these structures, which is the likely cause of any warning on its trajectory's energy.", "known_errors": ["Against 15 barriers of small molecules on Ru, Rh, Ir and NiAl, derived from measurements (three are those of functionals that match molecular beams, one of them RPBE), the mean absolute error was 0.41 eV (46% of the mean size) in rev-vdW-DF2, 0.50 (55%) in r²SCAN+rVV10, 0.35 (39%) in optB88-vdW and 0.16 (18%) in RPBE. On average rev-vdW-DF2 put the 7 from the gas 0.56 eV (77%) too low, the 5 splittings on the surface 0.29 eV (31%) too low and the 3 recombinations 0.28 eV (22%) too high. In rev-vdW-DF2, 29 differences between them of over 0.2 eV (0.87 on average) were 58% off, and 86% had the right sign. So rev-vdW-DF2 missed our pass mark (0.2 eV and 25%, with differences under 50% off and 85% right in sign). RPBE met it. Trends between faces are barely tested. No measured case had a halogen, a precursor or a large ligand, or was on Mo or a silicide.", "A random 162 steps were searched again on PET-MAD alone, about three times as hard and from another seed. In rev-vdW-DF2 its top was over 0.1 eV lower (about 14% of a typical barrier) in 24, and that much higher in 11. Only 10 of the lower ones were converged saddles that lead to the products, and those were at most 0.5 eV lower.", "As a test of the program alone, VASP made r²SCAN+rVV10 single points on the same structures for 1099 steps of smaller fragments without spin. Its barriers differed from our DFT code's by a mean 0.004 eV (0.6% of their mean size), and by at most 0.03."], "outcome": "The top is a saddle that was converged on DFT's forces, with a negative curvature along its mode. DFT relaxations from its two sides gave the structures before and after it. Those could stop at 0.05 eV/Å, so either may be a shelf and no true minimum.", "top_above_the_reactants_eV": {"rev-vdW-DF2": 1.39, "r²SCAN+rVV10": 1.32, "optB88-vdW": 1.46, "RPBE": 1.6, "range": "0.28 eV, 19% of their mean size (0.14 eV without RPBE)"}, "reaction_energy_eV": {"rev-vdW-DF2": 0.06, "r²SCAN+rVV10": -0.15, "optB88-vdW": 0.18, "RPBE": 0.25, "range": "0.40 eV, 250% of their mean size (0.33 eV without RPBE)", "signs": "differ"}, "rates": {"about": "By transition-state theory, at kT/h over the highest in free energy of the top and the two sides, with no tunnelling, diffusion or count of equivalent paths. Where two fragments meet, a constant is per site, and is to be multiplied by both coverages. The adsorbate's atoms vibrate harmonically on a rigid slab, with imaginary modes and those under 50 cm⁻¹ raised to that, which understates the entropy of what is loosely bound.", "°C": [200, 300, 400], "forward": {"rev-vdW-DF2_zero_point_change_to_the_top_eV": -0.15, "rev-vdW-DF2_prefactor_over_the_top_at_300_°C_per_s": "3.3e+12", "log10_rate_constant_per_s": {"rev-vdW-DF2": [-0.7, 1.7, 3.3], "r²SCAN+rVV10": [0.1, 2.3, 3.8], "optB88-vdW": [-1.5, 1.0, 2.8], "RPBE": [-3.0, -0.2, 1.7], "range": [3.1, 2.5, 2.1], "range_without_RPBE": [1.6, 1.3, 1.0]}}, "backward": {"rev-vdW-DF2_zero_point_change_to_the_top_eV": -0.08, "rev-vdW-DF2_prefactor_over_the_top_at_300_°C_per_s": "2.6e+12", "log10_rate_constant_per_s": {"rev-vdW-DF2": [-0.8, 1.5, 3.1], "r²SCAN+rVV10": [-2.3, 0.2, 2.0], "optB88-vdW": [-0.3, 1.9, 3.5], "RPBE": [-1.1, 1.3, 2.9], "range": [2.0, 1.7, 1.5], "range_without_RPBE": [2.0, 1.7, 1.5]}}}, "in_rev-vdW-DF2": {"apart": {"tmeda*": "N to 1 Co (×2)", "O*": "O to 3 Co", "CH3N(CH3)CH2CHN(CH3)CH3*": "N to 1 Co (×2); C to 2 Co; H to 1 Co", "OH*": "O to 3 Co"}, "along_the_path": {"before": {"eV_against_the_top_on_the_structures_mesh": -1.22, "parting_C13–H14_Å": 1.09, "forming_H14–O25_Å": 1.98, "bonded": "N to 1 Co (×2); O to 3 Co"}, "top": {"eV_against_the_top_on_the_structures_mesh": 0.0, "parting_C13–H14_Å": 1.49, "forming_H14–O25_Å": 1.16, "bonded": "N to 1 Co (×2); O to 2 Co"}, "after": {"eV_against_the_top_on_the_structures_mesh": -1.01, "parting_C13–H14_Å": 3.67, "forming_H14–O25_Å": 0.97, "bonded": "N to 1 Co (×2); C to 1 Co; O to 3 Co"}}, "at_the_top": {"bonds_to_the_slab_Å": {"N5–Co(s)": [2.2], "N16–Co(s)": [2.16], "O25–Co(s)": [1.88, 1.91]}, "own_bonds_Å": {"C1–N5": 1.48, "N5–C6": 1.48, "N5–C10": 1.49, "C10–C13": 1.52, "C13–N16": 1.51, "N16–C17": 1.49, "N16–C21": 1.48, "H14–O25": 1.16}, "bader_charge_e": -0.91, "bader_charges_e": {"C1": 0.29, "N5": -0.92, "C6": 0.28, "C10": 0.29, "C13": 0.01, "N16": -0.92, "C17": 0.28, "C21": 0.28, "O25": -1.06}, "work_function_eV": {"clean": 5.21, "with_it": 3.46}, "d_band_centre_of_the_bonded_atoms_when_clean_eV": -1.39, "moment_of_the_cell_μB": {"clean": 106.89, "with_it": 106.64}, "largest_move_of_a_slab_atom_Å": 0.18, "wavenumbers_cm-1": "1043i 75 89 98 156 161 174 190 196 211 289 290 302 318 325 340 348 367 376 449 459 472 488 533 579 787 837 896 935 962 990 1000 1034 1062 1072 1087 1114 1131 1148 1160 1185 1208 1217 1257 1318 1340 1373 1377 1401 1406 1410 1416 1419 1423 1431 1435 1437 1442 1453 1490 2773 2797 2821 2862 2865 2869 2877 2951 2979 2983 2984 2990 3012 3021 3039", "structure_Å": "C1 0.00 0.00 3.01; H2 1.03 -0.31 2.81; H3 -0.18 0.00 4.11; H4 -0.14 1.01 2.62; N5 -0.92 -0.95 2.35; C6 -0.64 -2.30 2.88; H7 -0.73 -2.29 3.99; H8 0.38 -2.60 2.59; H9 -1.36 -3.02 2.47; C10 -2.34 -0.62 2.68; H11 -2.50 -0.92 3.74; H12 -2.96 -1.32 2.07; C13 -2.73 0.83 2.47; H14 -2.11 2.03 1.83; H15 -2.43 1.38 3.39; N16 -4.21 1.06 2.31; C17 -5.06 0.03 2.97; H18 -6.11 0.32 2.83; H19 -4.92 -0.95 2.50; H20 -4.83 -0.02 4.05; C21 -4.57 2.35 2.95; H22 -4.42 2.27 4.05; H23 -3.95 3.16 2.56; H24 -5.63 2.57 2.74; O25 -1.93 3.09 1.40; Co(s) -0.69 -0.96 0.16; Co(s) -4.46 1.16 0.17; Co(s) -3.21 3.41 0.02; Co(s) -0.63 3.36 0.07"}}, "run_times": ["a search for a fragment's poses with the learned potential PET-MAD (88 atoms): 1,132 s on 16 vCPUs (Intel Xeon).", "a search for a step's saddles with the learned potential PET-MAD (89 atoms): 3,372 s on 16 vCPUs (AMD EPYC).", "rev-vdW-DF2 search for a saddle and its ends in our DFT code, with the learned potential PET-MAD choosing the steps (89 atoms): 3,097 s on 16 vCPUs (Intel Xeon).", "rev-vdW-DF2 relaxation of a slab in our DFT code (64 atoms): 82 s on 16 vCPUs (Intel Xeon).", "rev-vdW-DF2 single point on a slab in our DFT code, with a search for lower electronic states, 3 runs (64 to 89 atoms): 125 to 431 s each on 16 vCPUs (AMD EPYC, Intel Xeon).", "r²SCAN+rVV10 single point on a slab in our DFT code, with a search for lower electronic states, 2 runs (64 to 89 atoms): 301 to 598 s each on 16 vCPUs (AMD EPYC).", "optB88-vdW single point on a slab in our DFT code, with a search for lower electronic states, 2 runs (64 to 89 atoms): 136 to 350 s each on 16 vCPUs (AMD EPYC, Intel Xeon).", "RPBE single point on a slab in our DFT code, with a search for lower electronic states, 2 runs (64 to 89 atoms): 103 to 224 s each on 16 vCPUs (AMD EPYC, Intel Xeon).", "searches for saddles and their ends with a learned potential, and not DFT (89 atoms): 12 s on one shared H100.", "rev-vdW-DF2 force constants of an adsorbate by finite differences in our DFT code, 5 runs (89 atoms): 754 to 1,366 s each on 16 vCPUs (AMD EPYC, Intel Xeon)."]}